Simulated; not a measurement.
{"formula": "S8O", "space_group": "Pca2_1", "property": "vacancy", "of": {"defect": "O vacancy", "charge": 0}, "method": {"name": "r²SCAN+rVV10 supercell, relaxed in a fixed cell", "program": "dft", "known_error": "In 25 pure metals the vacancy's energy was 0.3 eV from the measured one on average and up to 1.1 eV off, and O's in twelve oxides 0.8 eV and up to 1.9; no alloy or metallic compound was checked, and of magnetic compounds only two oxides, whose O vacancies were 0.3 and 0.9 eV too high."}, "notes": ["It is in a supercell of 72 atoms that repeats every 11.3 Å.", "In the compound the chemical potential of O is at most its element's, and wherever it is lower, the vacancy costs less by as much.", "Only the neutral defect was calculated, though in a crystal with a gap a charged one may cost less.", "The remaining notes are on the crystal's structure and ground state.", "In a crystal of molecules, the gap in r²SCAN+rVV10 was typically 35 to 45% narrower than by G₀W₀ in our tests."], "values": {"formation_energy_with_its_atom_put_in_its_element_eV": 1.44, "the_same_with_no_atom_moved_eV": 1.9, "element_as": "O₂ molecules", "change_of_net_moment_muB": 0.0}, "structure": {"cell": {"a": 13.177, "b": 8.01, "c": 7.91}, "sites": [["S", "4a", 0.0214, 0.0275, 0], ["S", "4a", 0.0311, 0.5342, 0.4914], ["S", "4a", 0.0915, 0.1406, 0.5696], ["S", "4a", 0.093, 0.3235, 0.3882], ["S", "4a", 0.121, 0.4524, 0.9201], ["S", "4a", 0.1457, 0.986, 0.1382], ["S", "4a", 0.2043, 0.5668, 0.0969], ["S", "4a", 0.2353, 0.8135, 0.9755], ["O", "4a", 0.1809, 0.8092, 0.8117]], "relaxed_in": "r²SCAN+rVV10", "starting_structure": "a measured one from the Crystallography Open Database"}, "ground_state": {"method": "r²SCAN+rVV10", "program": "dft", "energy_above_hull_meV_per_atom": 48, "magnetic_order": "none"}, "notes_on_the_results": {"notes": ["Relaxing moves the nearest atom, S, by 0.16 Å inwards.", "The crystal's gap in r²SCAN+rVV10 is 2.43 eV, and the vacancy leaves no level deep in it, and no free electrons or holes. Its filled levels lie in the valence band or near it, so any electrons that it frees lie that low, which doesn't rule out a deep donor.", "A learned potential (PET-OMat) gave DFT its first guess. It also pushed the atoms around this vacancy to look for other minima, and the lowest that it reached in that way led DFT to a higher form. Also relaxed: the same site from a pushed guess, 0.49 eV higher (its largest move is O's 2.42 Å and its shortest new contact is O–S at 1.47 Å)."]}, "run_times": {"this_property": ["The learned potential PET-OMat, relaxations of a supercell with a vacancy (71 atoms, 1 defect position): 86 s on 16 vCPUs (AMD EPYC).", "r²SCAN+rVV10 relaxation in a fixed cell, 3 runs (4 k-points): from 23 s (71 atoms, 7 steps) to 33 s (71 atoms, 12 steps) on 16 vCPUs (AMD EPYC), summing to 81 s.", "r²SCAN+rVV10 single point, 6 runs (71 atoms): from 8 s (4 k-points) to 21 s (8 k-points) on 16 vCPUs, summing to 99 s.", "r²SCAN+rVV10 single point, 2 runs (36 atoms): 15 s (8 k-points) and 30 s (16 k-points) on 4 vCPUs.", "Together these used 74 vCPU-minutes.", "Its runs, timed or not, include those on the perfect crystal, but not any shared ones behind its element's energy."]}}